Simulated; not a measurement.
{"formula": "Mo2Mn6P3", "space_group": "Pmmn", "property": "relaxed structure and formation energy", "method": {"name": "r²SCAN", "program": "dft", "known_error": "On magnetic metals in our tests, it missed measured formation enthalpies by 0.08 eV per atom and volumes by 2% on average. Its competing phases and elements may have used any of our builds. Put on one zero, their energies agreed within 0.13 meV per atom in nine of ten, but about one magnetic run in fifty ended in another state."}, "notes": ["A learned potential took the relaxation's first steps, and DFT finished it. No distortion of lower symmetry was looked for, except any that an order of spins or orbitals brings, so the crystal may be unstable against one.", "The hull is built from a list of measured and predicted phases of these elements, in the same method. Most of those were relaxed by a learned potential and then loosely by DFT, which in a few left the potential's cell as it was.", "In our tests the cohesive energies of 22 transition metals missed by 0.4 eV per atom on average, and a compound carries its elements' errors in proportion.", "The states at the Fermi level are averaged over about 0.1 eV.", "A label such as Mn1 counts that element's sites, in the structure's order.", "The formation energy is relative to bcc Mo, antiferromagnetic δ-Mn (lower in r²SCAN than its usual form) and black P (measured enthalpies usually start from red P or else from white P, which lies higher).", "Our list of phases has no other structure of this formula, so none was compared.", "r²SCAN can give a metal moments that are too large, or that the real one lacks, and can choose the wrong order.", "r²SCAN's large moments on Mn made several metals' volumes over 5% too large in our tests."], "values": {"formation_energy_eV_per_atom": -0.42, "energy_above_hull_meV_per_atom": 33, "cohesive_energy_eV_per_atom": 4.13, "band_gap_eV": 0.0, "states_at_fermi_level_per_eV_per_atom": 0.58, "unenhanced_sommerfeld_coefficient_mJ_per_K2_per_mol_of_atoms": 1.36, "density_g_per_cm3": 7.27, "volume_Å3_per_atom": 12.75, "magnetic_order": "antiferromagnetic", "kind_of_order_is_decided_in_this_method": true, "net_moment_μB_per_formula_unit": 0.0, "dimensions_of_bonding": 3, "is_polar": false, "nearest_neighbours_Å": {"Mn–P": 2.29, "Mo–P": 2.49}, "neighbours": {"Mo": "4 P (2 at 2.49 and 2 at 2.59 Å), 7 Mn at 2.73 to 2.96 Å and 2 Mo at 3.03 Å", "Mn1": "5 P (4 at 2.56 and 1 at 2.59 Å) and 8 Mn (2 at 2.66, 4 at 2.78 and 2 at 2.95 Å)", "Mn2": "4 P (2 at 2.29 and 2 at 2.30 Å), 4 Mn (2 at 2.66 and 2 at 2.71 Å) and 4 Mo at 2.87 Å [MnP₄ tetrahedron, angles 97 to 114°]", "Mn3": "2 P at 2.34 Å, 6 Mn (5 at 2.50 to 2.60 and 1 at 2.95 Å) and 3 Mo (2 at 2.73 and 1 at 2.96 Å)", "Mn4": "3 P (2 at 2.33 and 1 at 2.37 Å), 7 Mn at 2.50 to 2.78 Å and 2 Mo at 2.86 Å", "P1": "7 Mn (2 at 2.29, 4 at 2.33 and 1 at 2.59 Å) and 2 Mo at 2.59 Å [PMn₇Mo₂ tricapped trigonal prism]", "P2": "6 Mn at 2.30 to 2.56 Å and 3 Mo (2 at 2.49 and 1 at 2.59 Å)"}, "lowest_mixture_of_other_formulas": [{"formula": "Mn2P", "space_group": "Pnma", "share_of_atoms": 0.818, "formation_energy_eV_per_atom": -0.553, "structure_is_by_analogy": true}, {"formula": "Mo", "share_of_atoms": 0.182}], "energy_above_that_mixture_meV_per_atom": 33}, "structure": {"origin_choice": 2, "cell": {"a": 3.437, "b": 13.306, "c": 6.135}, "sites": [["Mo", "4e", 0.25, 0.0782, 0.1116], ["Mn", "2a", 0.25, 0.25, 0.7324], ["Mn", "2b", 0.25, 0.75, 0.9357], ["Mn", "4e", 0.25, 0.0327, 0.6401], ["Mn", "4e", 0.25, 0.6503, 0.5499], ["P", "2a", 0.25, 0.25, 0.3104], ["P", "4e", 0.25, 0.6149, 0.1705]], "relaxed_in": "r²SCAN", "before_relaxation": {"source": "a guess, made by putting other elements into another crystal's structure, and relaxing or resizing it with learned potentials", "space_group": "Pmmn", "origin_choice": 2, "cell": {"a": 3.604, "b": 13.042, "c": 5.854}, "sites": [["Mo", "4e", 0.25, 0.0791, 0.1238], ["Mn", "2a", 0.25, 0.25, 0.7558], ["Mn", "2b", 0.25, 0.75, 0.9206], ["Mn", "4e", 0.25, 0.0361, 0.6336], ["Mn", "4e", 0.25, 0.649, 0.5434], ["P", "2a", 0.25, 0.25, 0.3307], ["P", "4e", 0.25, 0.6146, 0.1643]]}}, "notes_on_the_results": {"notes": ["Through its 4 P, Mo shares edges with 2 Mo and 4 Mn, and corners with 3 Mo (Mo–P–Mo 87 to 124°) and 17 Mn. Through its 2 to 5 P, each Mn shares edges with 0 to 4 Mo and 1 to 10 Mn, and corners with 2 to 10 Mo and 6 to 14 Mn (Mn–P–Mn 67 to 143°).", "The Mn₂P in the mixture lies 18 meV per atom below a measured form, which is in space group P-62m (COD 1539073)."]}, "run_times": {"relaxation_and_ground_state": ["The learned potential PET-OMat, first guess at the structure, which DFT may not use (22 atoms): 9 s on 4 vCPUs (Intel Xeon).", "r²SCAN single point (22 atoms, 32 k-points, spin-polarised): 40 s on 4 vCPUs (Intel Xeon).", "r²SCAN single point, 78 runs (spin-polarised): from 13 s (22 atoms, 140 k-points, light settings) to 97 s (44 atoms, 180 k-points) on 16 vCPUs (Intel Xeon), summing to 42 min.", "r²SCAN relaxation, 11 runs (spin-polarised): from 18 s (22 atoms, 140 k-points, 2 steps) to 2.0 min (22 atoms, 160 k-points, 9 steps) on 16 vCPUs (Intel Xeon), summing to 13 min.", "r²SCAN single point (22 atoms, 96 k-points, spin-polarised, light settings): 37 s on 16 vCPUs (Intel Xeon).", "r²SCAN single point with band energies (22 atoms, 360 k-points, bands at 174 k-points, spin-polarised): 2.9 min on 16 vCPUs (Intel Xeon).", "Together these used 16 vCPU-hours."]}}